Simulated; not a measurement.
{"formula": "Zn3GaAlSe6", "space_group": "R3", "property": "point defect", "of": {"defect": "Se vacancy", "site": ["Se", "3a", 0, 0, 0.2907]}, "method": {"name": "HSE06 supercell at one k-point, with the atoms held where r²SCAN left them after a search in PBEsol, and corrected for its size", "program": "VASP 6.6.1, with our DFT code for the band gap and the permittivities, and pydefect 0.10.1 for the correction", "known_error": "Seven anion vacancies' levels were 0.5 eV from measured ones on average."}, "notes": ["Only the nearest neighbours are listed, so longer bonds may be left out.", "The remaining notes are on the crystal's structure and ground state.", "The gap in r²SCAN is typically 20 to 30% too narrow, by our tests."], "caution": "Some of these results are doubtful; see the notes after them.", "values": {"host_band_gap_eV": 2.58, "stable_charges": [2, 0, -2], "further_charges_may_be_stable": true, "transition_levels": [{"charges": "+2/0", "above_valence_band_eV": 1.36, "below_conduction_band_eV": 1.23}, {"charges": "0/-2", "above_valence_band_eV": 2.25, "below_conduction_band_eV": 0.33}]}, "structure": {"cell": {"a": 6.867, "c": 19.354}, "sites": [["Zn", "9b", 0.0057, 0.3154, 0], ["Ga", "3a", 0, 0, 0.1647], ["Al", "3a", 0, 0, 0.5006], ["Se", "3a", 0, 0, 0.2907], ["Se", "3a", 0, 0, 0.6261], ["Se", "3a", 0, 0, 0.9478], ["Se", "9b", 0.0005, 0.3363, 0.127]], "relaxed_in": "r²SCAN", "starting_structure": "a calculated one, made by putting other elements into a structure from the Materials Project or the Crystallography Open Database and relaxing it with the learned potential PET-OMat"}, "ground_state": {"method": "r²SCAN", "program": "our DFT code", "energy_above_hull_meV_per_atom": 22, "magnetic_order": "none"}, "notes_on_the_results": {"notes": ["Charges from +2 to −4 were calculated, in a supercell of 55 atoms whose images lie 10.2 Å apart. There, at one mean-value k-point, away from Γ, VASP relaxed 21 defect structures with PBEsol, and then, with r²SCAN, the best at each charge that the defect held. A relaxation stops, often at its first step in the second functional, once it is predicted to gain under 4 meV more in the first or 8 meV in the second, and that gain is counted. One that runs out of steps may have up to 50 meV left. The size correction (after Kumagai and Oba) uses a static permittivity of 9.0 to 9.7 by axis. Of three sites it is on the one that is lowest at a charge of +2, by 0.23 and 0.70 eV in PBEsol. Its other charges were started only there, and on another site its levels may differ. Of the four sites that Se has, only three were calculated.", "VASP then ran HSE06 on five of the defect's structures and on the perfect cell, with the atoms held. Those are the states that were stable in r²SCAN or might become so, and the hybrid hasn't tested any other charge. The valence-band top is the perfect cell's highest level, moved by r²SCAN's step from its k-point to the true top, and the gap of 2.6 eV is HSE06's by our DFT code.", "As the Fermi level rises through the gap, the defect's charge seems to go from +2 to 0, then −2. (+2/0) lies 1.36 eV above the valence-band top and 1.23 eV below the conduction-band bottom. It takes more than one electron at once (negative U), and there the charge +1 lies 0.49 eV higher. (0/−2) lies 2.25 eV above the valence-band top and 0.33 eV below the conduction-band bottom. It takes more than one electron at once (negative U), and there the charge −1 lies 0.21 eV higher.", "Counting from the valence-band top, the study from r²SCAN's energies, in the same gap, has (+2/0) at 1.24 eV; (0/−2) at 2.14 eV.", "At a charge of +2, one Ga atom nearby moves 1.2 Å away from the site, and then has 4 Se at 2.42 to 2.52 Å. At a charge of 0, its nearest Ga (at first 2.44 Å away) moves about 0.6 Å inwards, and its 3 nearest Zn (at first 2.48 Å away) move by up to 0.5 Å outwards and 0.5 Å inwards. At a charge of −2, one Zn atom nearby moves 1.0 Å, and then has 1 Zn at 2.45 Å and 2 Se at 2.46 to 2.54 Å, while 2 other Zn atoms move 0.6 to 0.9 Å towards the site.", "The study in r²SCAN has these doubts, which the hybrid hasn't tested. A separate search, for the crystal's doping limits, found this defect lower, with a formation energy at the valence-band top of 4.25 eV at a charge of −1 and 6.22 eV at −2, though perhaps on another site. So a stable charge or a level may be missing or wrong here.", "HSE06 often makes so wide a gap too narrow, by a few tenths of an eV or, in the widest, by over 2 eV, so levels may lie further from one edge or both than is given, and one just inside the true gap may be missed."]}, "run_times": {"this_property": ["Our DFT code, r²SCAN single point (11 atoms, 50 k-points): 6 s on 4 vCPUs (AMD EPYC).", "Our DFT code, HSE06 single point with band energies (11 atoms, 50 k-points, bands at 2 k-points): 2.1 min on 16 vCPUs (Intel Xeon).", "Our DFT code, r²SCAN single point with band energies (11 atoms, 81 k-points, bands at 4 k-points): 8 s on 4 vCPUs (AMD EPYC).", "Our DFT code, r²SCAN DFPT Γ-point phonons, permittivity and Born charges with their ground state (11 atoms, 4×4×4 k-mesh, further k-points of its own for the field's response): 84 s on 16 vCPUs (AMD EPYC).", "pydefect, finite-size charge corrections, 28 runs: 2 to 3 s each on 4 vCPUs (AMD EPYC), summing to 65 s.", "Its runs, timed or not, include those on the perfect crystal, and the semilocal search for the defect's structures."]}}